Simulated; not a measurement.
{"formula": "La8ZnBi5", "space_group": "I-4", "property": "relaxed structure and formation energy", "method": {"name": "r²SCAN+rVV10", "program": "our DFT code", "known_error": "On compounds with a large volume per atom in our tests, it missed measured formation enthalpies by 0.06 eV per atom and volumes by 1.7% on average. Its competing phases and elements may have used any of our builds. Put on one zero, their energies agreed within 0.13 meV per atom in nine of ten, but about one magnetic run in fifty ended in another state."}, "notes": ["A learned potential took the relaxation's first steps, and DFT finished it. No distortion of lower symmetry was looked for, except any that an order of spins or orbitals brings, so the crystal may be unstable against one.", "The values with spin–orbit coupling rest on a further run, with no atom moved and the spins started along c. All the others leave it out. In our tests on six compounds, our DFT code and VASP differed by 0.01 eV per atom on average in the coupling's effect on the formation energy.", "The hull is built from a list of measured and predicted phases of these elements, in the same method. Most of those were relaxed by a learned potential and then loosely by DFT, which in a few left the potential's cell as it was.", "Without spin–orbit coupling, which lowers free atoms of Tl, Pb, Bi and Po, the cohesive energy is too high.", "The states at the Fermi level are averaged over about 0.1 eV.", "A label such as La1 counts that element's sites, in the structure's order.", "The formation energy is relative to double hcp La, hcp Zn and rhombohedral Bi.", "Our list of phases has no other structure of this formula, so none was compared."], "caution": "Some of these results are doubtful; see the notes after them.", "structure": {"cell": {"a": 9.707, "c": 9.904}, "sites": [["La", "8g", 0.0719, 0.3074, 0.9484], ["La", "8g", 0.0728, 0.1782, 0.299], ["Zn", "2a", 0, 0, 0], ["Bi", "2c", 0, 0.5, 0.25], ["Bi", "8g", 0.1189, 0.2515, 0.6225]], "relaxed_in": "r²SCAN+rVV10", "before_relaxation": {"source": "a calculated one from the Alexandria database", "space_group": "I-4", "cell": {"a": 9.76, "c": 9.946}, "sites": [["La", "8g", 0.0721, 0.311, 0.9484], ["La", "8g", 0.0736, 0.1777, 0.3001], ["Zn", "2a", 0, 0, 0], ["Bi", "2c", 0, 0.5, 0.25], ["Bi", "8g", 0.1199, 0.2512, 0.6232]]}}, "values": {"formation_energy_eV_per_atom": -0.959, "energy_above_hull_meV_per_atom": 47, "cohesive_energy_eV_per_atom": 4.41, "band_gap_eV": 0.0, "states_at_fermi_level_per_eV_per_atom": 0.98, "unenhanced_sommerfeld_coefficient_mJ_per_K2_per_mol_of_atoms": 2.31, "density_g_per_cm3": 7.91, "volume_Å3_per_atom": 33.33, "magnetic_order": "ferromagnetic", "kind_of_order_is_decided_in_this_method": false, "net_moment_μB_per_formula_unit": 1.6, "formation_energy_with_spin_orbit_eV_per_atom": -0.944, "band_gap_with_spin_orbit_eV": 0.0, "dimensions_of_bonding": 3, "is_polar": false, "nearest_neighbours_Å": {"La–Zn": 3.11, "La–Bi": 3.24}, "neighbours": {"La1": "1 Zn at 3.11 Å, 5 Bi at 3.27 to 3.59 Å and 3 La (1 at 3.69, 1 at 3.76 and 1 at 3.99 Å)", "La2": "5 Bi at 3.24 to 3.53 Å, 1 Zn at 3.50 Å and 3 La (1 at 3.69, 1 at 3.74 and 1 at 3.76 Å)", "Zn": "8 La (4 at 3.11 and 4 at 3.50 Å)", "Bi1": "8 La (4 at 3.24 and 4 at 3.59 Å)", "Bi2": "8 La at 3.27 to 3.55 Å"}, "lowest_mixture_of_other_formulas": [{"formula": "La2Bi", "space_group": "I4/mmm", "share_of_atoms": 0.536, "formation_energy_eV_per_atom": -0.93, "structure_is_from": "the Materials Project"}, {"formula": "LaBi", "space_group": "Fm-3m", "share_of_atoms": 0.357, "formation_energy_eV_per_atom": -1.305, "structure_is_from": "the Materials Project"}, {"formula": "LaZn2", "space_group": "Imma", "share_of_atoms": 0.107, "formation_energy_eV_per_atom": -0.393, "structure_is_from": "the Materials Project"}], "energy_above_that_mixture_meV_per_atom": 47}, "notes_on_the_results": {"notes": ["The magnetic order is undecided, since the lowest states are too close to rank with confidence. DFT often gives a metal weak moments that the real one lacks, so this one's may not be real.", "Its states at the Fermi level have no value with spin–orbit coupling, since the ground state and the further runs with it and without it don't all have the same net moment, which may or may not be the coupling's doing."]}, "run_times": {"relaxation_and_ground_state": ["The learned potential PET-MAD, first guess at the structure, which DFT may not use (14 atoms): 13 s on 4 vCPUs (AMD EPYC).", "Our DFT code, r²SCAN+rVV10 single point (14 atoms, 3×3×3 k-mesh, spin-polarised): 67 s on 4 vCPUs (AMD EPYC).", "Our DFT code, r²SCAN+rVV10 single point, 10 runs (14 atoms): from 9 s (96 k-points, light settings) to 3.5 min (96 k-points, spin-polarised, light settings) on 16 vCPUs (AMD EPYC), summing to 12 min.", "Our DFT code, r²SCAN+rVV10 relaxation (14 atoms, 96 k-points, spin-polarised, 5 steps): 1.9 min on 16 vCPUs (AMD EPYC).", "Our DFT code, r²SCAN+rVV10 single point with band energies (14 atoms, 192 k-points, bands at 89 k-points, spin-polarised): 2.8 min on 16 vCPUs (AMD EPYC).", "Our DFT code, r²SCAN+rVV10 single point with density of states (14 atoms, 45 k-points, 360-point k-mesh for the density of states, spin-polarised): 62 s on 16 vCPUs (AMD EPYC).", "Our DFT code, r²SCAN+rVV10+SOC single point with density of states (14 atoms, 45 k-points, 360-point k-mesh for the density of states): 4.0 min on 16 vCPUs (AMD EPYC).", "Together these used 6.0 vCPU-hours."]}}